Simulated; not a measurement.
{"formula": "Sc8Co2Ru", "space_group": "C2/m", "property": "orbital make-up of the electronic states", "method": {"name": "r²SCAN, with Löwdin's projections of the states", "program": "our DFT code", "known_error": "In our tests on 61 crystals, our DFT code and VASP agreed within 0.05 eV on a centre and 1 point on a share nine times in ten, but another choice of orbitals often changes a share by 10 to 60% of itself, and typically moves a centre by 0.1 eV, or by 0.3 for an early metal's d and 0.7 for a metal's p."}, "notes": ["Our DFT code projects the states on free atoms' orbitals, made orthogonal by Löwdin's method, and our own script averages over energy, so counts and shares are approximate.", "A shell's centre is the mean energy of the middle 80% of its filled states, over all its element's atoms, and its marks are the means around their 10% and 90% points. Its count includes its share of the bonds, so a formally empty shell has one too.", "Energies are from the Fermi level, and states are counted down to −12 eV, or −17 for Sc 3d. A shell may have gaps between its marks, so its centre is a mean and needn't be a level. Weight in a distant band can pull a mark far out, and the centre too.", "Densities of states are of both spins, and are converged to about 5%, except beside narrow peaks and in dips. Those at the Fermi level are averaged over about 0.1 eV, so beside a steep edge they take in its tail.", "The rest of the states lies in shells that aren't named, such as most elements' outer s, or in no orbital, as between the atoms. Most metals' empty p shells aren't projected on, so their neighbours' counts and shares take in part of that weight.", "The d shell of Sc is wide enough to take in part of the neighbours' states, so its weight in the filled states and at the Fermi level can be too high.", "The remaining notes are on the crystal's structure and ground state.", "r²SCAN puts the magnetic metals Cr, Fe and Co too low in energy beside many of their compounds, so one that has been made can seem unstable, most of all where that element is among its competing phases."], "values": {"filled_shells": {"Sc 3d": {"electrons_per_atom": 1.9, "centre_eV": -1.42, "lower_mark_eV": -2.7, "upper_mark_eV": -0.2}, "Co 3d": {"electrons_per_atom": 8.0, "centre_eV": -1.49, "lower_mark_eV": -2.1, "upper_mark_eV": -0.8}, "Ru 4d": {"electrons_per_atom": 7.6, "centre_eV": -2.13, "lower_mark_eV": -2.7, "upper_mark_eV": -1.4}}, "states_at_the_fermi_level_per_eV_per_atom": 1.05, "mean_states_per_eV_per_atom_in_ranges_from_the_fermi_level": {"−1.5 to 0 eV": 1.2, "−0.3 to 0 eV": 0.96, "0 to 0.3 eV": 1.05, "0 to 1.5 eV": 1.03}, "shares_at_the_fermi_level_percent": {"Sc 3d": 65, "Co 3d": 13, "Ru 4d": 1, "the rest": 21}, "states_at_the_fermi_level_per_eV_per_atom_of_its_element": {"Sc 3d": 0.93, "Co 3d": 0.77, "Ru 4d": 0.17}}, "structure": {"cell": {"a": 15.64, "b": 4.604, "c": 6.247, "beta": 108.36}, "sites": [["Sc", "4i", 0.0985, 0, 0.4601], ["Sc", "4i", 0.1719, 0, 0.9712], ["Sc", "4i", 0.3028, 0, 0.687], ["Sc", "4i", 0.4663, 0, 0.2067], ["Co", "4i", 0.3174, 0, 0.3111], ["Ru", "2a", 0, 0, 0]], "relaxed_in": "r²SCAN", "starting_structure": "a calculated one from the Alexandria database"}, "ground_state": {"method": "r²SCAN", "program": "our DFT code", "energy_above_hull_meV_per_atom": 39, "magnetic_order": "none"}, "notes_on_the_results": {"notes": ["Within 1.5 eV of the Fermi level the density of states, per eV and atom and averaged over about 0.1 eV, is highest (2.67) at −1.45 eV. It stays above half of that from −2.38 to −1.18 eV, which reaches beyond those 1.5 eV. Within 1.5 eV of the Fermi level it is lowest (0.47) at +0.40 eV."]}, "run_times": {"this_property": ["Our DFT code, r²SCAN single point with density of states (11 atoms, 384 k-points, 2,475-point k-mesh for the density of states): 64 s on 16 vCPUs (AMD EPYC)."]}}